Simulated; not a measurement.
{"formula": "Pb2VO2(SeO3)2Cl", "space_group": "P2_1", "property": "relaxed structure and ground state", "method": {"name": "r²SCANh", "program": "dft", "in_general": "The crystal is relaxed with density functional theory in a plane-wave PAW code, using r²SCANh, a hybrid of r²SCAN with a tenth of exact exchange, with spin. DFT starts from a learned potential's guess (PET-MAD or PET-OMat) where that lies near the starting structure, and from the starting structure too where the guess goes far. A few collinear magnetic orders are tried wherever a moment survives, and the relaxation keeps the starting symmetry unless such an order lowers it. All this is at 0 K, for perfectly ordered crystals, without zero-point energy, spin–orbit coupling, a Hubbard U or long-range dispersion forces. Here r²SCAN relaxes each crystal first and searches its magnetic orders. r²SCANh then relaxes it again on a coarser k-mesh, and its energy is corrected to the usual mesh by the change that r²SCAN shows between the two. That leaves an error of about 2 meV per atom in an insulator, and up to 20 in a metal. Where both functionals give a crystal no moments and a gap of over 0.15 eV, and r²SCAN shows that the coarser mesh displaces its structure, that is corrected in the same way.", "caveats": ["Spin–orbit coupling, which is left out, may narrow this gap. In our tests on 186 insulators with lead, pooled over methods from PBE and r²SCAN to hybrids and G₀W₀, it took 0.3 eV off the gap in the median, and up to 1.4."]}, "values": {"volume_Å3_per_atom": 15.82, "density_g_per_cm3": 5.9, "band_gap_eV": 2.36, "least_direct_gap_eV": 2.48, "magnetic_order": "none"}, "structure": {"cell": {"a": 8.397, "b": 5.285, "c": 10.783, "beta": 112.26}, "sites": [["Pb", "2a", 0.1773, 0, 0.1856], ["Pb", "2a", 0.2979, 0.4569, 0.5002], ["V", "2a", 0.3518, 0.4686, 0.9398], ["Se", "2a", 0.1265, 0.9595, 0.8056], ["Se", "2a", 0.4895, 0.4514, 0.2741], ["Cl", "2a", 0.1205, 0.9384, 0.4404], ["O", "2a", 0.0861, 0.4112, 0.2547], ["O", "2a", 0.1368, 0.2277, 0.895], ["O", "2a", 0.1838, 0.7321, 0.9323], ["O", "2a", 0.3278, 0.3835, 0.1276], ["O", "2a", 0.3346, 0.5042, 0.7874], ["O", "2a", 0.418, 0.7044, 0.3346], ["O", "2a", 0.441, 0.2252, 0.3688], ["O", "2a", 0.4744, 0.1509, 0.9702]], "relaxed_in": "r²SCANh", "starting_structure": "a measured one from the Crystallography Open Database", "before_relaxation": {"space_group": "P2_1", "cell": {"a": 8.333, "b": 5.317, "c": 10.71, "beta": 111.7}, "sites": [["Pb", "2a", 0.1767, 0, 0.1829], ["Pb", "2a", 0.2927, 0.458, 0.5025], ["V", "2a", 0.3467, 0.4774, 0.9432], ["Se", "2a", 0.125, 0.9668, 0.808], ["Se", "2a", 0.4919, 0.4532, 0.2748], ["Cl", "2a", 0.1195, 0.9442, 0.4466], ["O", "2a", 0.0885, 0.4186, 0.2591], ["O", "2a", 0.1312, 0.2324, 0.8981], ["O", "2a", 0.174, 0.7419, 0.9349], ["O", "2a", 0.3269, 0.3834, 0.1282], ["O", "2a", 0.3293, 0.5123, 0.7878], ["O", "2a", 0.424, 0.7131, 0.3324], ["O", "2a", 0.4433, 0.233, 0.3738], ["O", "2a", 0.4784, 0.1561, 0.9692]]}}, "measured": ["Measured at an unlisted temperature: a = 8.333 Å, b = 5.317 Å, c = 10.710 Å and β = 111.70° (Cao et al., Inorganic Chemistry, 2014; COD 4340646). The relaxed volume is 0.5% larger. In the measured cell, the relaxed fractional coordinates put every atom within 0.10 Å of its measured place."], "notes_on_the_results": {"notes": ["Relaxed Pb₂VO₂(SeO₃)₂Cl: space group P2_1, 28 atoms in the primitive cell, 15.82 Å³ per atom, 5.90 g/cm³", "Neighbours: Pb1 has 5 O at 2.51 to 2.84 Å and 1 Cl at 2.98 Å [2 more O at 3.06 to 3.10 Å]. Pb2 has 6 O at 2.50 to 3.00 Å and 2 Cl at 2.90 and 3.07 Å. V has 6 O (2 at 1.61 to 1.71 and 4 at 1.93 to 2.16 Å, the nearest two 104° apart) [VO₆ octahedron, uneven bonds, angles 73 to 104°]. Se1 and Se2 have 3 O at 1.67 to 1.75 Å [SeO₃ trigonal pyramid]. Cl has 3 Pb (1 at 2.90, 1 at 2.98 and 1 at 3.07 Å). O1 has 1 Se at 1.67 Å and 2 Pb at 2.51 and 2.58 Å. O2 and O4 have 1 Se at 1.69 to 1.70 Å, 1 V at 2.11 to 2.16 Å (Se–O–V 119 to 120°) and 1 Pb at 2.59 to 2.84 Å. O3 has 1 Se at 1.75 Å and 1 V at 1.96 Å (Se–O–V 120°). O5 has 1 V at 1.61 Å and 1 Pb at 3.00 Å (V–O–Pb 168°). O6 and O7 have 1 Se at 1.69 to 1.72 Å and 3 Pb at 2.50 to 2.72 Å. O8 has 2 V at 1.71 and 1.93 Å (151° apart). The shortest Pb–Se distance is 3.39 Å, V–V 3.52 Å and Pb–Pb 3.97 Å.", "DFT ends in this structure both from the starting structure and from a learned potential's guess. Those two relaxations were in r²SCAN, from whose result r²SCANh went on.", "Formation energy: −1.455 eV per atom, from fcc Pb (space group Fm-3m), bcc V (space group Im-3m), trigonal Se (space group P3_121), Cl₂ molecules and O₂ molecules.", "Magnetism: no moments.", "r²SCAN had relaxed the crystal to 15.87 Å³ per atom.", "Band gap (r²SCANh): 2.36 eV, indirect, from a point near k = (0, 0.37, 0.5) to Γ. The least direct gap is 2.48 eV, at the zone-boundary point k = (0, 0, 0.5). Spin–orbit coupling, which is left out, may narrow this gap. In our tests on 186 insulators with lead, pooled over methods from PBE and r²SCAN to hybrids and G₀W₀, it took 0.3 eV off the gap in the median, and up to 1.4. On this structure r²SCAN's gap is 1.67 eV, and its least direct gap is 1.76 eV. Here k is in the reciprocal axes of the conventional cell."]}, "run_times": {"this_calculation": ["The learned potential PET-OMat, first guess at the structure, which DFT may not use (28 atoms): 10 s on 4 vCPUs (Intel Xeon).", "r²SCAN single point, 4 runs (28 atoms): from 10 s (24 k-points, spin-polarised) to 19 s (96 k-points) on 16 vCPUs (AMD EPYC), summing to 59 s.", "r²SCAN single point (28 atoms, 12 k-points): 18 s on 4 vCPUs (Intel Xeon).", "r²SCAN relaxation, 2 runs (28 atoms): 11 s (12 k-points, 7 steps) and 25 s (24 k-points, 12 steps) on 16 vCPUs (AMD EPYC).", "r²SCANh relaxation (28 atoms, 12 k-points, 9 steps): 74 s on 16 vCPUs (AMD EPYC).", "r²SCAN single point with band energies, 2 runs (28 atoms, 24 k-points): 12 s (bands at 20 k-points) and 18 s (bands at 58 k-points) on 16 vCPUs (AMD EPYC).", "r²SCANh single point with band energies (28 atoms, 30 k-points, bands at 3 k-points): 3.2 min on 16 vCPUs (AMD EPYC).", "Together these used 1.8 vCPU-hours."]}}